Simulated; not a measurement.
{"formula": "Mg6CoVO8", "space_group": "P4/mmm", "property": "a calculation that gave no result", "of": {"calculation": "magnetocrystalline anisotropy", "settings": {"functional": "r2SCAN", "self-consistent": false}}, "method": {"name": "magnetocrystalline anisotropy, for the crystal as relaxed in r²SCAN+U (U = 2.3 eV on Co and 1 eV on V)", "program": "dft"}, "notes": ["The remaining notes are on the crystal's structure and ground state.", "In our tests on oxides, the gap in r²SCAN with a U missed measured ones by 0.5 eV on average, and was about as often too wide as too narrow.", "r²SCAN+U can choose the wrong magnetic order, or give one to a crystal that really has none."], "caution": "The crystal's structure or ground state is in some doubt; see the notes after the results.", "structure": {"cell": {"a": 4.235, "c": 8.453}, "sites": [["Mg", "1a", 0, 0, 0], ["Mg", "1b", 0, 0, 0.5], ["Mg", "4i", 0, 0.5, 0.2484], ["Co", "1c", 0.5, 0.5, 0], ["V", "1d", 0.5, 0.5, 0.5], ["O", "2e", 0, 0.5, 0.5], ["O", "2f", 0, 0.5, 0], ["O", "2g", 0, 0, 0.25], ["O", "2h", 0.5, 0.5, 0.2478]], "relaxed_in": "r²SCAN+U (U = 2.3 eV on Co and 1 eV on V)", "starting_structure": "a calculated one from the Materials Project"}, "ground_state": {"method": "r²SCAN+U", "program": "dft", "energy_above_hull_meV_per_atom": 71, "magnetic_order": "antiferromagnetic"}, "notes_on_the_results": {"notes": ["The anisotropy is not settled, since the spins' response to spin–orbit coupling comes out unstable. An unstable response may be the method's fault, or the calculated collinear order may be no minimum.", "The remaining notes are on the crystal's structure and ground state.", "The lowest calculated mixture of competing phases rests on the fitted energy of Co, with which that metal's compounds are usually off by 0.1 eV for each of its atoms, and seldom by over 0.3. Alloys and other metal-rich compounds of Co are left out in r²SCAN+U, and one of them might lower the mixture."]}, "run_times": {"this_calculation": ["r²SCAN single point with force-theorem magnetic anisotropy, stopped by an error, 3 runs (32 atoms, 36 k-points, spin-polarised): 78 s to 6.3 min each on 16 vCPUs (AMD EPYC), summing to 9.0 min."]}}